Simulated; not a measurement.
{"formula": "Ba3O2(AsO4)", "space_group": "Cmc2_1", "property": "band gap", "method": {"name": "HSE06, without phonons or spin–orbit coupling", "program": "dft", "known_error": "We have no test on such magnets, and in our tests on 44 magnetic insulators of 3d metals HSE06 missed the measured gap by 0.7 eV on average."}, "notes": ["The least direct gap is taken within one spin.", "Coordinates of k are in the reciprocal axes of the conventional cell.", "The remaining notes are on the crystal's structure and ground state.", "r²SCAN can choose the wrong magnetic order, or give one to a crystal that really has none."], "caution": "The crystal's structure or ground state is in some doubt; see the notes after the results.", "structure": {"cell": {"a": 10.492, "b": 13.189, "c": 5.725}, "sites": [["Ba", "4a", 0, 0.1066, 0], ["Ba", "8b", 0.1949, 0.3903, 0.0291], ["As", "4a", 0, 0.3055, 0.5676], ["O", "4a", 0, 0.2949, 0.2725], ["O", "4a", 0, 0.4283, 0.6595], ["O", "8b", 0.131, 0.248, 0.6826], ["O", "8b", 0.161, 0.0073, 0.2672]], "relaxed_in": "r²SCAN", "starting_structure": "a calculated one from the Alexandria database"}, "values": {"band_gap_eV": 1.15, "gap_type": "indirect, but nearly direct", "valence_top_at": "zone-boundary point k = (0, 1, 0.5)", "conduction_bottom_at": "zone-boundary point k = (0, 0, 0.5)", "least_direct_gap_eV": 1.17, "least_direct_gap_at": "zone-boundary point k = (0, 0, 0.5)", "sizes_of_the_largest_moments_within_atomic_spheres_μB": {"O": 0.53}}, "ground_state": {"method": "r²SCAN", "program": "dft", "energy_above_hull_meV_per_atom": 103, "band_gap_eV": 0.61, "magnetic_order": "ferromagnetic", "kind_of_order_is_decided_in_this_method": false}, "notes_on_the_results": {"notes": ["Both edges belong to the minority spin.", "The remaining notes are on the crystal's structure and ground state.", "The magnetic order is undecided, since the lowest states are too close to rank with confidence.", "A distortion to a lower symmetry strains the crystal by up to 0.4% and shifts atoms by up to 0.10 Å, which is averaged out in the structure that is given."]}, "run_times": {"this_property": ["HSE06 single point with band energies (20 atoms, 18 k-points, bands at 6 k-points, spin-polarised): 71 s on 16 vCPUs (AMD EPYC)."]}}